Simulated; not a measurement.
{"formula": "V3Ge", "space_group": "Pm-3n", "property": "the elastic constants, and the bulk, shear and Young's moduli", "method": {"name": "small strains, starting from the crystal as relaxed in OFR2", "program": "VASP 6.6.1", "run_in": "OFR2", "as_run": ["VASP strained the relaxed crystal, in OFR2."], "in_general": "The cell is strained slightly along each independent direction, its atoms are relaxed, and the elastic constants are read from the stresses, in the ground state's own method and magnetic order. The moduli are Hill's means for a dense polycrystal at 0 K. They say how a perfect crystal gives at first, and nothing of when it yields or breaks. Our DFT code, VASP or ABINIT gives the forces and stresses, and our own scripts fit the constants to them. Outside our DFT code they also relax the atoms, and they correct VASP's stress for its cutoff."}, "notes": ["VASP strained the relaxed crystal, in OFR2."], "values": {"bulk_modulus_in_GPa": null, "shear_modulus_in_GPa": null, "Young's_modulus_in_GPa": null}, "structure": {"cell": {"a": 4.717}, "sites": [["V", "6c", 0.25, 0, 0.5], ["Ge", "2a", 0, 0, 0]], "relaxed_in": "OFR2", "starting_structure": "a measured one from the Crystallography Open Database"}, "notes_on_the_results": {"notes": ["Stiffness: no result. A strained cell's calculation didn't finish."]}, "run_times": {"this_calculation": ["The learned potential PET-OMat, finite-difference Hessian to precondition DFT's relaxation (8 atoms): 12 s on 4 vCPUs (AMD EPYC).", "VASP, OFR2 relaxation in a fixed cell for the elastic constants, unfinished (8 atoms, 14×14×14 k-mesh, spin-polarised): 10 h on 32 vCPUs (AMD EPYC).", "Together these used 320 vCPU-hours."]}}